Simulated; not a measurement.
{"formula": "Eu6NbO12", "space_group": "R-3", "property": "magnetic ground state among collinear orders", "method": {"name": "r²SCAN", "program": "dft", "known_error": "On compounds whose moments are Eu's in our tests, it told rightly whether a magnet has a net moment or is an antiferromagnet in 40 of 65, gave a net moment to 25 of the 51 antiferromagnets, and gave moments to all 6 that have no magnetic order. Its competing phases and elements may have used any of our builds. Put on one zero, their energies agreed within 0.13 meV per atom in nine of ten, but about one magnetic run in fifty ended in another state."}, "notes": ["The moments are spins alone, and a site's is that within a sphere whose radius is about 0.4 of its atom's shortest bond.", "A label such as O1 counts that element's sites, in the structure's order.", "The polarisation is averaged over about 0.1 eV.", "r²SCAN can make the volume of a compound of divalent Eu 5% too small. It also binds trivalent Eu too weakly, by about 0.6 eV for each Eu atom beyond its usual error, in our test against measurement.", "r²SCAN can choose the wrong magnetic order in a metal."], "caution": "Some of these results are doubtful; see the notes after them.", "structure": {"cell": {"a": 9.911, "c": 9.512}, "sites": [["Eu", "18f", 0.0488, 0.2585, 0.6527], ["Nb", "3a", 0, 0, 0], ["O", "18f", 0.0337, 0.2249, 0.4017], ["O", "18f", 0.0409, 0.1901, 0.8908]], "relaxed_in": "r²SCAN", "starting_structure": "a guess, made by putting other elements into another crystal's structure, and relaxing or resizing it with learned potentials"}, "values": {"magnetic_order": "ferromagnetic", "kind_of_order_is_decided_in_this_method": true, "net_moment_μB_per_formula_unit": 35.0, "magnetisation_T": 1.51, "site_moments_μB": {"Eu": 5.89, "O1": -0.22, "O2": -0.07}, "spin_polarisation_at_fermi_level_percent": 100, "whole_band_gap_of_the_insulating_spin_eV": 4.47, "list_of_orders": [{"order": "parallel spins", "energy_meV_per_magnetic_atom": 0}, {"order": "spins opposed in none of the Eu–Eu pairs at 3.60 Å and half at 3.67 Å", "energy_meV_per_magnetic_atom": 14.9}, {"order": "spins opposed in 1/3 of the Eu–Eu pairs at 3.60 Å and none at 3.67 Å", "energy_meV_per_magnetic_atom": 21}, {"order": "spins opposed in 2/3 of the Eu–Eu pairs at 3.60 Å and 1/3 at 3.67 Å", "energy_meV_per_magnetic_atom": 27}, {"order": "spins opposed in all of the Eu–Eu pairs at 3.60 Å and all at 3.67 Å", "energy_meV_per_magnetic_atom": 45}]}, "ground_state": {"method": "r²SCAN", "program": "dft", "energy_above_hull_meV_per_atom": 0}, "notes_on_the_results": {"notes": ["By their coarse meshes of k-points, the list's energies can be several meV off.", "Its Eu has a moment of about 6 μB, which marks it as trivalent, or nearly so. The real trivalent ion has no moment in its ground state, since its orbital moment, which is left out here, cancels its spin. r²SCAN also puts its one empty majority-spin 4f level at or just above the Fermi level, which closes any real gap or makes it far too narrow.", "This is the lowest state found from ten collinear starts. The list's distances and energies, per Eu, are from rougher runs with fewer k-points, on the structure relaxed from parallel spins. With the two compared states relaxed and with the full k-points, the best other state of short period (spins opposed in 1/3 of the pairs at 3.60 Å and none at 3.67 Å) lies 21 meV per Eu higher. An order that turns over less often, as with two layers up and two down, or unevenly, as with one spin in four, lies closer to parallel spins, at +14.2 meV per Eu with the full k-points, but isn't counted as the best other state. The list leaves out further states, from +33 up.", "It is a half-metal, with its gap in the minority spin. r²SCAN puts europium's filled 4f states too high, which often closes a gap, and then makes its magnetic order and spin polarisation unreliable. In that functional the crystal's electrons nearly fill whole bands, so the real one may well be a semiconductor."]}}